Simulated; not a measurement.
{"formula": "Pd2BiSb", "space_group": "P-6m2", "property": "Bader charges", "method": {"name": "r²SCAN, with Bader's analysis of the density", "program": "our DFT code", "known_error": "In our tests on over 100 crystals, our DFT code's and VASP's mean charges of an element differed by 0.01 e in the median, and by about 0.3 e at most, in perchlorates, where our DFT code's match a calculation with all the electrons."}, "notes": ["A Bader charge is not an oxidation state: in a salt it's usually smaller, and in an alloy it also counts how the atoms share the space.", "Our own script averages the atoms' charges, and gives any maximum of the density on a bond between two like atoms of a non-metal or metalloid to those atoms.", "Electrons between the atoms, as in an electride, count as an atom's unless the density has a maximum there.", "The values leave out spin–orbit coupling."], "caution": "The crystal's structure or ground state is in some doubt; see the notes after the results.", "structure": {"cell": {"a": 4.18, "c": 5.723}, "sites": [["Pd", "2g", 0, 0, 0.257], ["Bi", "1c", "1/3", "2/3", 0], ["Sb", "1f", "2/3", "1/3", 0.5]], "relaxed_in": "r²SCAN", "starting_structure": "a calculated one from the Alexandria database"}, "values": {"mean_charges_e": {"Pd": -0.41, "Bi": 0.47, "Sb": 0.35}, "mean_basin_volumes_Å3": {"Pd": 19.1, "Bi": 24.5, "Sb": 23.9}}, "ground_state": {"method": "r²SCAN", "program": "our DFT code", "energy_above_hull_meV_per_atom": 12, "magnetic_order": "none"}, "notes_on_the_results": {"notes": ["The remaining notes are on the crystal's structure and ground state.", "The crystal's relaxation moved far from the starting structure.", "The crystal's relaxation began in space group Pmn2_1 with 8 atoms in the primitive cell, and ended within 0.03 Å of the higher symmetry of space group P-6m2.", "The crystal lies 12 meV per atom above another structure of this formula, one from Alexandria in space group Pbcm."]}, "run_times": {"this_property": ["Our DFT code, r²SCAN single point with Bader charges (4 atoms, 3,072 k-points): 38 s on 4 vCPUs (Intel Xeon)."]}}